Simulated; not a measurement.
{"formula": "CaMg14Co", "space_group": "Pm", "property": "Bader charges", "method": {"name": "r²SCAN, with Bader's analysis of the density", "program": "our DFT code", "known_error": "In our tests on over 100 crystals, our DFT code's and VASP's mean charges of an element differed by 0.01 e in the median, and by about 0.3 e at most, in perchlorates, where our DFT code's match a calculation with all the electrons."}, "notes": ["Sites are numbered by element in the order of the structure's list, and are given only where an element's atoms differ by 0.05 e or more.", "A Bader charge is not an oxidation state: in a salt it's usually smaller, and in an alloy it also counts how the atoms share the space.", "Our own script averages the atoms' charges, and gives any maximum of the density on a bond between two like atoms of a non-metal or metalloid to those atoms.", "Electrons between the atoms, as in an electride, count as an atom's unless the density has a maximum there.", "The remaining notes are on the crystal's structure and ground state.", "r²SCAN puts the magnetic metals Cr, Fe and Co too low in energy beside many of their compounds, so one that has been made can seem unstable, most of all where that element is among its competing phases.", "r²SCAN can give a metal moments that are too large, or that the real one lacks, and can choose the wrong order."], "caution": "The crystal's structure or ground state is in some doubt; see the notes after the results.", "values": {"mean_charges_e": {"Ca": 1.18, "Mg": 0.13, "Co": -2.99}, "charges_of_unlike_sites_e": {"Mg1": 0.34, "Mg2": 0.42, "Mg3": 0.05, "Mg4": 0.05, "Mg5": -0.25, "Mg6": -0.57, "Mg7": -0.32, "Mg8": 0.54, "Mg9": -0.26, "Mg10": 0.92}, "mean_basin_volumes_Å3": {"Ca": 15.5, "Mg": 21.5, "Co": 45.9}}, "structure": {"cell": {"a": 6.235, "b": 10.238, "c": 6.324, "beta": 116.14}, "sites": [["Ca", "1a", 0, 0, 0], ["Mg", "1a", 0.0853, 0, 0.5312], ["Mg", "1a", 0.5432, 0, 0.4636], ["Mg", "1b", 0.0654, 0.5, 0.4758], ["Mg", "1b", 0.0659, 0.5, 0.9694], ["Mg", "1b", 0.5634, 0.5, 0.9643], ["Mg", "1b", 0.5645, 0.5, 0.4528], ["Mg", "2c", 0.2458, 0.2582, 0.2996], ["Mg", "2c", 0.2524, 0.2423, 0.8085], ["Mg", "2c", 0.7284, 0.2611, 0.7682], ["Mg", "2c", 0.7363, 0.2275, 0.2685], ["Co", "1a", 0.4958, 0, 0.9898]], "relaxed_in": "r²SCAN", "starting_structure": "a calculated one from the Alexandria database"}, "ground_state": {"method": "r²SCAN", "program": "our DFT code", "energy_above_hull_meV_per_atom": 98, "magnetic_order": "ferromagnetic", "kind_of_order_is_decided_in_this_method": false}, "notes_on_the_results": {"notes": ["The remaining notes are on the crystal's structure and ground state.", "The crystal's relaxation began in space group Amm2 with 16 atoms in the primitive cell, and didn't keep that symmetry.", "The magnetic order is undecided, since an order that lay near or below parallel spins in rougher runs has no final run on this structure."]}, "run_times": {"this_property": ["Our DFT code, r²SCAN single point with Bader charges (32 atoms, 384 k-points, spin-polarised): 43 min on 16 vCPUs (Intel Xeon)."]}}